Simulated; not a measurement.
{"formula": "Sr8Ag2N", "space_group": "C2/m", "property": "electric field gradients and quadrupole couplings", "method": {"name": "r²SCAN+rVV10", "program": "dft", "known_error": "In our tests on 74 crystals, none a known magnet or with a U, 83 quadrupole couplings lay typically 10% from the measured ones, but small ones can be far off, and in four salts with nearly degenerate d orbitals Fe's Mössbauer splittings were mostly 1.6 to 3 times too large."}, "notes": ["The gradients are for atoms at rest. Vzz is the tensor's principal value of largest size. A coupling is the size of eQVzz/h, for the isotope's tabulated quadrupole moment Q (Stone, IAEA, INDC(NDS)-0833, 2021). A site's number counts its element's sites in the structure's order.", "The gradients are those of the magnetic state, whose order, uneven filling of the orbitals or slight distortion can give a site a gradient or an asymmetry that the structure's symmetry forbids. Where it makes a site's atoms differ, the largest is given. An NQR line leaves out the hyperfine field of that order, which would split it."], "caution": "Some of these results are doubtful; see the notes after them.", "structure": {"cell": {"a": 14.301, "b": 7.539, "c": 8.116, "beta": 90.42}, "sites": [["Sr", "4i", 0.1869, 0, 0.9048], ["Sr", "4i", 0.3048, 0, 0.4063], ["Sr", "8j", 0.0365, 0.2358, 0.2185], ["Ag", "4i", 0.098, 0, 0.5373], ["N", "2a", 0, 0, 0]], "relaxed_in": "r²SCAN+rVV10", "starting_structure": "a calculated one from the Alexandria database"}, "values": {"sites": {"Sr1": {"Vzz_1e21_V_per_m2": -6.02, "asymmetry": 0.66, "isotope": "87Sr", "quadrupole_coupling_size_MHz": 44.4, "highest_NQR_line_MHz": 7.13}, "Sr2": {"Vzz_1e21_V_per_m2": null}, "Sr3": {"Vzz_1e21_V_per_m2": -8.77, "asymmetry": 0.35, "isotope": "87Sr", "quadrupole_coupling_size_MHz": 64.7, "highest_NQR_line_MHz": 10.7}, "Ag": {"Vzz_1e21_V_per_m2": 5.74, "asymmetry": 0.27}, "N": {"Vzz_1e21_V_per_m2": 2.06, "asymmetry": 0.07, "Vzz_axis": "towards a neighbouring Sr", "isotope": "14N", "quadrupole_coupling_size_MHz": 1.02, "highest_NQR_line_MHz": 0.782}}}, "ground_state": {"method": "r²SCAN+rVV10", "program": "dft", "energy_above_hull_meV_per_atom": 58, "magnetic_order": "ferromagnetic", "kind_of_order_is_decided_in_this_method": false}, "notes_on_the_results": {"notes": ["In 10²¹ V/m², Vzz comes out as −1.91 (asymmetry 0.54) at Sr2. That isn't given as a value, since it changes much with the k-points.", "At N, a coarser mesh of k-points changes the gradient by 6%.", "By Löwdin's projections, N's p orbital along the axis of Vzz holds 1.38 electrons, and the two across it 1.44 each on average. These counts move charge from anions to cations, so they compare only between sites with like neighbours, and to about 0.03 electron. In our tests an imbalance of under 0.2 electron followed the gradient poorly.", "At Sr1, Sr3 and Ag, a coarser mesh of k-points may change the gradient by up to a quarter, or by 0.04 × 10²¹ V/m² where it is small.", "The remaining notes are on the crystal's structure and ground state.", "The magnetic order is undecided, since no order with opposed spins was tried. DFT often gives a metal weak moments that the real one lacks, so this one's may not be real."]}, "run_times": {"this_property": ["r²SCAN+rVV10 single point with electric field gradients, 2 runs (11 atoms, spin-polarised): 7.3 min (486 k-points) and 13 min (240 k-points) on 16 vCPUs (AMD EPYC).", "r²SCAN+rVV10 single point (11 atoms, 240 k-points, spin-polarised): 15 min on 16 vCPUs (AMD EPYC).", "Together these used 9.5 vCPU-hours."]}}